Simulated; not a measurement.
{"formula": "Mg6MnCrO8", "space_group": "P4/mmm", "property": "optical response and colour of a metal", "method": {"name": "r²SCAN+U (U = 1.7 eV on Mn and 1 eV on Cr)", "program": "dft", "known_error": "In our tests on 21 metals, its reflectance near 633 nm missed the measured one by 4 percentage points in the median, but by 19 to 28 in copper, TiN and AuAl₂, and in an earlier test by 38 in VN."}, "notes": ["The spectrum is that of independent particles, without local fields or spin–orbit coupling. The free electrons' damping isn't calculated, but taken as 0.1 eV. The transitions between bands are smeared by 0.1 eV, and their lifetimes, which would smooth peaks and dips, are left out.", "A reflectance is a flat surface's at normal incidence, and the colour is that of its mirror reflection in daylight. They and ε are means over polarisations. The film is free-standing and has that mean ε, and the sunlight is AM1.5G. The sphere is far smaller than the wavelength, and a value for a range is a mean over photon energy.", "These are the figures of the magnetic order that is given, and can change much with that order. The plasma energy and colour can be far off if the moments are false.", "The lowest plasmon is taken as the first energy at which ε₁ rises through zero with an ε₂ under 2, or under 5 if that zero is sharp. The strongest peak of energy loss can lie far higher.", "The remaining notes are on the crystal's structure and ground state.", "r²SCAN+U can choose the wrong magnetic order, or give one to a crystal that really has none."], "caution": "The crystal's structure or ground state is in some doubt; see the notes after the results.", "structure": {"cell": {"a": 4.295, "c": 8.453}, "sites": [["Mg", "1a", 0, 0, 0], ["Mg", "1b", 0, 0, 0.5], ["Mg", "4i", 0, 0.5, 0.2525], ["Mn", "1c", 0.5, 0.5, 0], ["Cr", "1d", 0.5, 0.5, 0.5], ["O", "2e", 0, 0.5, 0.5], ["O", "2f", 0, 0.5, 0], ["O", "2g", 0, 0, 0.2497], ["O", "2h", 0.5, 0.5, 0.2547]], "relaxed_in": "r²SCAN+U (U = 1.7 eV on Mn and 1 eV on Cr)", "starting_structure": "a calculated one from the Materials Project"}, "values": {"unscreened_plasma_energy_of_free_electrons_eV": 1.74, "least_unscreened_plasma_energy_over_polarisations_eV": 0.58, "polarisation_of_plasmon_and_onset": "across c", "lowest_plasmon_eV": 1.33, "interband_onset_eV": 0.44, "width_of_clear_window_above_plasmon_eV": 4.89, "reflectance_percent": {"450 nm": 8, "550 nm": 7, "633 nm": 5, "650 nm": 5}, "permittivity_at_633_nm": {"ε1": 2.5, "ε2": 0.23}, "interband_ε2": {"0.5 eV": 1.4, "0.75 eV": 2.4, "1 eV": 1.9, "1.25 eV": 0.74, "1.5 eV": 0.36, "2 eV": 0.18, "3 eV": 0.17, "5 eV": 0.32}, "colour_CIELAB": {"L*": 30, "a*": -1, "b*": -6, "C*": 6}, "sunlight_absorbed_by_an_opaque_piece_percent": 86, "daylight_through_a_10_nm_film_percent": 97, "width_of_hyperbolic_range_eV": 0.35, "absorption_of_a_small_sphere_in_water_um2_per_um3": {"400 to 700 nm": 1.4, "700 to 1350 nm": 9.3}, "mean_interband_ε2_from_800_to_2500_nm": 1.5}, "ground_state": {"method": "r²SCAN+U", "program": "dft", "energy_above_hull_meV_per_atom": 98, "magnetic_order": "ferromagnetic"}, "notes_on_the_results": {"notes": ["The free electrons' plasma energy is 1.74 eV (2.1 across c and 0.6 along c). The plasmon is given for light polarised across c, where the crystal conducts best. With the transitions between bands, the lowest plasmon lies at 1.33 eV, where that polarisation's ε₁ rises through zero and ε₂, with the free electrons' part, is 0.93. By axis, the lowest plasmons are: 1.33 eV across c and 0.26 eV along c.", "Up to 8 eV, the mean ε₂ of the transitions between bands has local peaks of 2.4 at 0.8 eV and 1.2 at 3.5 eV. For light polarised across c, the ε₂ of the transitions between bands first reaches 1 at 0.44 eV. It stays under 1 from the plasmon up to 6.22 eV, which is a clear window of 4.89 eV.", "At 633 nm, depending on the polarisation, it reflects 3% across c and 10% along c, a contrast of 7 points.", "Between 0.5 and 5 eV, a small sphere of it in water absorbs with its most prominent peak at 1.08 eV, where its cross-section for each volume is 20 μm² per μm³ and ε is −1.6 + 2.3i for the polarisation that absorbs most. The sphere's plasmon needs ε₁ near −3.5 and a small ε₂.", "From 0.31 eV to 0.66 eV the crystal is hyperbolic: ε₁ is negative for one polarisation and positive for another, and in both larger in size than ε₂. The loss matters least at 0.37 eV, where ε is −24 + 8.4i across c and 2.2 + 0.77i along c. Its lower end is set by the positive ε₁, and just beyond it ε is 1.0 + 1.2i along c. Its upper end is set by the negative ε₁, and just beyond it ε is −4.5 + 4.6i across c.", "The remaining notes are on the crystal's structure and ground state.", "Another structure of this formula, one from the Materials Project in space group P4/mmm too but with its atoms arranged differently, lies 6 meV per atom below the crystal.", "The lowest calculated mixture of competing phases rests on the fitted energy of Mn, with which that metal's compounds are usually off by 0.1 eV for each of its atoms, and seldom by over 0.3. Alloys and other metal-rich compounds of Mn are left out in r²SCAN+U, and one of them might lower the mixture.", "The Cr ions lie on a symmetry axis and, by a rough count from the net moment, may have their d level partly filled, and no run started from a Jahn–Teller distortion that alternates from ion to ion. So r²SCAN+U could have missed a gap that needs such a distortion, or an order of the orbitals or charges.", "The crystal comes out as a metal with its U, which suits insulators: a U favours moments, and an order of charges or orbitals that would open a gap can be missed."]}, "run_times": {"this_property": ["r²SCAN+U single point with independent-particle optics (16 atoms, 1,536 k-points, 384-point k-mesh for the optics, 139 bands, k·p interpolation between the k-points, spin-polarised): 63 s on 16 vCPUs (AMD EPYC)."]}}